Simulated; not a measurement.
{"material": "amorphous Zr₇₅Mo₂₅", "nominal_atomic_percent": {"Mo": 25.0, "Zr": 75.0}, "how_its_cells_were_made": "The learned potential PET-MAD-S 1.6 cooled 6 melts of about 100 atoms (starting temperature 1800 to 2000 K) at 14 to 16 K/ps, with its pressure corrected to DFT's, to 45% of their starting temperature, and then to 300 K in a few ps. VASP, in r²SCAN at one k-point, without spin, then relaxed each glass's atoms and volume at 0 K. So fast a quench leaves more disorder than a real glass has, and the composition may really crystallise or unmix.", "cell": "Number 1 of 6. One cell's values scatter about the glass's.", "atoms_in_the_cell": {"Mo": 25, "Zr": 75}, "structure": {"method": "A learned potential's quench, relaxed in r²SCAN by VASP.", "cubic_cell_side_angstrom": 12.866, "positions_angstrom": {"Mo": [[11.46, 6.42, 11.96], [9.42, 7.99, 5.74], [6.27, 1.03, 2.77], [3.71, 7.72, 12.66], [7.19, 9.97, 11.12], [11.25, 6.37, 4.62], [6.46, 1.18, 7.59], [6.4, 5.48, 3.09], [4.07, 2.5, 0.45], [6.0, 7.77, 4.0], [2.92, 11.25, 4.79], [0.62, 2.17, 8.45], [4.83, 6.44, 8.08], [10.38, 6.91, 1.29], [1.57, 5.42, 4.71], [2.88, 11.38, 9.55], [8.23, 3.83, 7.9], [10.91, 11.84, 3.41], [1.03, 0.13, 10.0], [6.89, 3.76, 11.97], [1.79, 8.63, 1.13], [6.96, 3.33, 1.83], [2.36, 9.81, 6.96], [7.49, 9.71, 5.99], [6.58, 11.02, 0.68]], "Zr": [[1.19, 11.13, 12.09], [0.06, 6.35, 2.27], [8.49, 12.48, 1.8], [3.48, 0.44, 11.69], [12.69, 4.81, 6.78], [5.42, 3.61, 7.37], [7.08, 8.66, 8.4], [4.37, 9.22, 9.21], [3.57, 5.68, 10.28], [9.74, 4.6, 10.78], [8.78, 12.18, 11.49], [11.23, 12.79, 8.62], [3.72, 9.5, 2.53], [8.29, 10.02, 3.52], [10.88, 3.05, 8.64], [5.06, 2.79, 10.45], [4.82, 5.12, 0.38], [1.04, 1.08, 0.46], [9.71, 4.4, 5.55], [9.76, 4.34, 2.48], [1.87, 8.48, 10.68], [11.34, 9.03, 3.36], [9.16, 9.51, 0.67], [11.18, 10.6, 10.86], [5.78, 12.15, 10.13], [3.37, 6.49, 2.65], [0.92, 0.68, 3.73], [12.26, 8.74, 0.14], [9.07, 1.53, 6.8], [9.56, 1.59, 3.83], [8.09, 11.75, 8.29], [10.04, 9.41, 8.27], [12.25, 8.11, 6.53], [7.48, 12.61, 5.21], [2.08, 7.09, 7.64], [7.07, 3.08, 4.84], [9.11, 2.28, 0.21], [4.57, 0.97, 5.22], [7.1, 6.24, 6.25], [9.17, 7.85, 10.96], [5.99, 7.51, 11.23], [8.08, 5.75, 0.33], [11.47, 1.65, 1.78], [11.57, 1.38, 11.28], [5.56, 11.18, 3.67], [4.29, 10.35, 12.31], [3.61, 0.15, 2.11], [12.08, 4.0, 0.16], [7.11, 5.44, 9.54], [8.15, 1.87, 10.03], [0.93, 10.98, 2.41], [1.81, 12.78, 6.84], [5.09, 11.44, 7.05], [11.34, 11.78, 0.66], [0.07, 10.96, 5.35], [1.86, 3.6, 1.87], [4.55, 8.61, 5.94], [9.98, 6.25, 8.06], [12.05, 1.42, 5.99], [2.14, 2.85, 5.43], [1.57, 5.93, 12.54], [12.07, 7.83, 9.66], [2.54, 4.04, 8.06], [12.38, 3.69, 3.83], [6.32, 0.92, 12.81], [8.68, 7.03, 3.36], [4.19, 5.53, 5.42], [6.21, 8.26, 1.29], [0.14, 5.0, 9.84], [1.9, 2.93, 11.09], [1.55, 8.28, 4.46], [4.46, 3.38, 3.15], [0.26, 10.44, 8.51], [3.69, 1.14, 8.55], [10.14, 11.23, 5.92]]}}, "density": {"method": "The volume that VASP's r²SCAN gave after the learned potential's quench.", "known_error": "Against 31 measured amorphous metals it was 3% high on average, and its root-mean-square error in a change was 9%.", "g_per_cm3": 7.2}, "resistivity": {"method": "Calculated by the Kubo–Greenwood formula, in r²SCAN without spin, by our plane-wave PAW DFT code, at 500 eV on a shifted 3×3×3 mesh. The formula's delta function is broadened to a half-width of 0.1 eV at 1/e of its height. The conductivity is averaged over the axes. The structure is VASP's relaxed one, with no thermal motion, so the temperature enters only by the Fermi function. Spin–orbit coupling, localisation beyond the cell, and a real sample's impurities, voids and surfaces are left out.", "known_error": "It narrowly missed our bar on 93 measured amorphous metals with under 40% of Mn, Fe and Co. It was about 10% low on average, and the root-mean-square error of the logarithm was 26% (32% among films), against 53% for one constant. By a split made afterwards, the 71 that are based on transition metals give 21% against 28%, with 83% of clearly different pairs in the right order, where our bar is 85%. All ten that measure over 300 µΩ cm came out at 0.4 to 0.7 of that. Only one of the 93 held nitrogen, and none was a boride or phosphide of an early transition metal.", "at_300_k_microohm_cm": 137.0, "at_other_broadenings_microohm_cm": {"0.05 eV": 134.0, "0.2 eV": 135.0, "0.4 eV": 130.0}, "notes_on_the_results": {"cautions": ["Among the checked alloys that were calculated at 100 to 200 µΩ cm, one constant did as well as this method (22%), so a small difference from another such alloy may not be real."]}}, "density_of_states": {"method": "Our sums over the same levels, in r²SCAN without spin, by our plane-wave PAW DFT code, each broadened by exp(−x²/s²) with s = 0.15 eV, and counting both spins.", "known_error": "It wasn't checked against measurements. A measured Sommerfeld coefficient is larger than the bare one, by the electrons' coupling to vibrations and spins.", "at_the_fermi_level_per_ev_and_atom": 1.1}, "run_times": ["r²SCAN ground state and Kubo–Greenwood sums in our DFT code (100 atoms): 415 s on 16 vCPUs (AMD EPYC)."]}